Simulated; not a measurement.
{"formula": "AgIn(BF4)2", "space_group": "P-3", "property": "phonon spectrum", "method": {"name": "harmonic phonons by finite displacements in r²SCAN", "program": "Our DFT code for the forces and phonopy 4.13 for the interpolation, with our own scripts for the force constants and sums", "known_error": "In our tests of r²SCAN, 11 of 136 crystals with a measured structure had an imaginary mode, and in 7 crystals whose lowest mode was at 20i to 73i cm⁻¹, VASP's lay within 9 cm⁻¹ of it."}, "notes": ["The force constants are from frozen waves at 4 distinct wavevectors, on a superlattice that is at least 10 Å across.", "The LO–TO splitting is from Born charges and ε∞ found by perturbation theory in our DFT code with r²SCAN.", "The optical frequencies at Γ are without the shift of the longitudinal modes.", "The zone's boundary is listed only where a wave doubles the cell.", "The dispersion's lines are in the reciprocal axes of the conventional cell, and run from Γ up to the wave that doubles the primitive cell. A point with * is interpolated, which is least sure for the lowest branches, and can make a real mode imaginary. At ζ = 0 the longitudinal modes have their shift for that direction.", "A negative frequency is an imaginary one.", "The remaining notes are on the crystal's structure and ground state.", "r²SCAN puts Cu's and Ag's filled d levels too high, so such a compound's gap is typically 1 to 2 eV too narrow, and can close."], "caution": "Some of these results are doubtful; see the notes after them.", "values": {"has_imaginary_modes": true, "most_imaginary_frequency_cm-1": -25, "most_imaginary_at": "Γ", "highest_frequency_cm-1": 1124, "optical_frequencies_at_gamma_cm-1": [-25, -25, 30, 34, 34, 41, 41, 68, 70, 94, 94, 106, 106, 157, 169, 346, 346, 349, 349, 507, 511, 519, 519, 521, 521, 769, 769, 1008, 1037, 1037, 1038, 1038, 1084], "highest_longitudinal_frequency_at_gamma_cm-1": 1123, "frequencies_at_zone_boundary_cm-1": {"A": [-3, -3, 8, 8, 26, 26, 34, 37, 48, 48, 70, 75, 75, 94, 117, 117, 157, 187, 346, 346, 350, 350, 510, 512, 518, 518, 522, 522, 769, 769, 1036, 1036, 1038, 1038, 1080, 1085], "M": [20, 22, 24, 30, 36, 39, 42, 47, 52, 55, 56, 76, 87, 108, 115, 131, 132, 149, 347, 348, 350, 356, 509, 509, 518, 521, 521, 525, 767, 768, 1014, 1016, 1046, 1051, 1071, 1124], "L": [21, 25, 30, 31, 33, 38, 41, 45, 50, 55, 71, 75, 85, 101, 116, 124, 137, 148, 345, 350, 351, 355, 509, 510, 516, 521, 523, 524, 767, 768, 1011, 1015, 1044, 1054, 1090, 1102]}, "dispersion_cm-1": {"(ζ, 0, 0)": {"ζ = 0": [-25, -12, 0, 0, 0, 30, 34, 41, 41, 60, 68, 70, 94, 94, 106, 145, 157, 169, 347, 347, 349, 349, 507, 511, 519, 519, 521, 524, 769, 769, 1008, 1037, 1037, 1037, 1084, 1123], "ζ = 1/4*": [-10, 16, 20, 23, 32, 34, 38, 52, 53, 57, 60, 66, 86, 95, 114, 137, 149, 158, 347, 348, 350, 352, 507, 510, 517, 519, 524, 524, 768, 769, 1008, 1038, 1047, 1052, 1056, 1124], "ζ = 1/2": [20, 22, 24, 30, 36, 39, 42, 47, 52, 55, 56, 76, 87, 108, 115, 131, 132, 149, 347, 348, 350, 356, 509, 509, 518, 521, 521, 525, 767, 768, 1014, 1016, 1046, 1051, 1071, 1124]}, "(ζ, ζ, 0)": {"ζ = 0": [-25, -12, 0, 0, 0, 30, 34, 41, 41, 60, 68, 70, 94, 94, 106, 145, 157, 169, 347, 347, 349, 349, 507, 511, 519, 519, 521, 524, 769, 769, 1008, 1037, 1037, 1037, 1084, 1123], "ζ = 1/3*": [21, 21, 28, 31, 31, 37, 52, 52, 52, 55, 62, 62, 98, 98, 123, 133, 134, 134, 348, 349, 349, 356, 509, 509, 517, 517, 523, 525, 768, 768, 1012, 1012, 1051, 1072, 1072, 1104], "ζ = 1/2": [20, 22, 24, 30, 36, 39, 42, 47, 52, 55, 56, 76, 87, 108, 115, 131, 132, 149, 347, 348, 350, 356, 509, 509, 518, 521, 521, 525, 767, 768, 1014, 1016, 1046, 1051, 1071, 1124]}, "(0, 0, ζ)": {"ζ = 0": [-25, -25, 0, 0, 0, 34, 34, 41, 41, 48, 70, 94, 94, 95, 106, 106, 157, 187, 347, 347, 349, 349, 511, 511, 519, 519, 521, 521, 769, 769, 1037, 1037, 1037, 1037, 1080, 1084], "ζ = 1/4*": [-20, -20, 10, 10, 20, 30, 30, 45, 45, 45, 70, 84, 84, 94, 113, 113, 157, 187, 346, 346, 350, 350, 510, 511, 518, 518, 522, 522, 769, 769, 1036, 1036, 1038, 1038, 1080, 1084], "ζ = 1/2": [-3, -3, 8, 8, 26, 26, 34, 37, 48, 48, 70, 75, 75, 94, 117, 117, 157, 187, 346, 346, 350, 350, 510, 512, 518, 518, 522, 522, 769, 769, 1036, 1036, 1038, 1038, 1080, 1085]}}, "density_of_states": {"bin_width_cm-1": 100, "percent_of_modes": [37, 12, 0, 11, 0, 17, 0, 6, 0, 0, 15, 2], "percent_imaginary": 1.0}, "mean_frequency_cm-1": null, "zero_point_energy_meV_per_atom": null, "vibrational_entropy_J_per_K_mol_atoms": null, "isochoric_heat_capacity_J_per_K_mol_atoms": null}, "structure": {"cell": {"a": 5.005, "c": 8.287}, "sites": [["Ag", "1a", 0, 0, 0], ["In", "1b", 0, 0, 0.5], ["B", "2d", "1/3", "2/3", 0.2515], ["F", "2d", "1/3", "2/3", 0.422], ["F", "6g", 0.0707, 0.3995, 0.1975]], "relaxed_in": "r²SCAN", "starting_structure": "a calculated one from the Alexandria database"}, "ground_state": {"method": "r²SCAN", "program": "our DFT code", "energy_above_hull_meV_per_atom": 48, "magnetic_order": "none"}, "notes_on_the_results": {"notes": ["There are imaginary modes at 2 of the 4 wavevectors that were calculated. The lowest calculated mode is 25i cm⁻¹ at Γ. It has 81% of its kinetic energy on F and 16% on Ag. F moves furthest. So the crystal would distort at 0 K, unless zero-point motion prevents it. Heat can make such a structure stable, which harmonic phonons can't show.", "The sums over the modes don't count as values, since they need every mode to be real. With every imaginary mode, which is 1.0% of all, taken as a real one of the same size, the sums over the zone give a mean frequency of 377 cm⁻¹, a zero-point energy of 70.1 meV per atom, and at 298 K an entropy of 32.7 and a heat capacity of 18.2 J/(K·mol of atoms). The lowest gap in the spectrum runs from 187 to 345 cm⁻¹."]}, "run_times": {"this_property": ["Our DFT code, r²SCAN single point, 15 runs (12 atoms, 72 k-points): 9 to 18 s each on 4 vCPUs, summing to 3.4 min.", "Our DFT code, r²SCAN single point, 45 runs (24 atoms, 36 k-points): 5 to 35 s each on 16 vCPUs, summing to 8.8 min.", "Our DFT code, r²SCAN DFPT permittivity and Born charges with their ground state (12 atoms, 75 k-points, further k-points of its own for the field's response): 10 s on 16 vCPUs (AMD EPYC).", "phonopy, phonon spectrum and thermal properties from given force constants (12 atoms): 5 s on 4 vCPUs (AMD EPYC).", "phonopy, phonon density of states from given force constants (12 atoms): 4 s on 4 vCPUs (AMD EPYC).", "phonopy, phonon dispersion from given force constants (12 atoms): 2 s on 4 vCPUs (Intel Xeon).", "Together these used 2.6 vCPU-hours."]}}